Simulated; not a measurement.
{"formula": "IrIn6", "space_group": "P4/mmm", "property": "Mössbauer parameters", "of": {"nucleus": "193Ir"}, "method": {"name": "r²SCAN", "program": "dft", "known_error": "These runs use's own PAW data, which differ from the ground state's."}, "notes": ["Spin–orbit coupling is left out, which can move the gradients at and beside Ir and In. In our tests it moved some heavy elements' by next to nothing, and Bi's in Bi₂Se₃ by over half."], "values": {"sites": {"Ir": {"isomer_shift_mm_per_s": -0.21, "quadrupole_splitting_mm_per_s": 0.24, "Vzz_1e21_V_per_m2": 1.54, "asymmetry": 0, "Vzz_axis": "along c"}}}, "structure": {"cell": {"a": 4.58, "c": 8.04}, "sites": [["Ir", "1a", 0, 0, 0], ["In", "1b", 0, 0, 0.5], ["In", "1d", 0.5, 0.5, 0.5], ["In", "4i", 0, 0.5, 0.1926]], "relaxed_in": "r²SCAN", "starting_structure": "a calculated one from the Alexandria database"}, "ground_state": {"method": "r²SCAN", "program": "dft", "energy_above_hull_meV_per_atom": 84, "magnetic_order": "none"}, "notes_on_the_results": {"notes": ["The parameters are for atoms at rest. Velocities are for the γ ray of 73 keV. The splitting has the sign of eQVzz, for the ground level's tabulated quadrupole moment Q of +751 mb (Stone, IAEA, INDC(NDS)-0833, 2021).", "By Löwdin's projections in the DFT code, Ir's d orbitals hold 8.27 electrons, and dxy + dx²−y² − (dxz + dyz)/2 − dz² is −0.04, with z along the axis of Vzz. These counts move charge from anions to cations, so they compare only between sites with like neighbours, and to about 0.03 electron. A positive imbalance makes Vzz more positive, but uneven p orbitals, which aren't counted, often outweigh it.", "The isomer shift is against Ir metal, from the density at the nucleus by a straight line that is fitted to the measured shifts of 7 sites. So few sites make the known error itself unsure, and five of them are complex ions, which we calculated in salts of our own choice."]}, "run_times": {"this_property": ["r²SCAN single point with electric field gradients (7 atoms, 2,268 k-points): 74 s on 4 vCPUs (Intel Xeon).", "r²SCAN single point with electric field gradients on a coarser k-mesh as a check (7 atoms, 1,152 k-points): 21 s on 4 vCPUs (Intel Xeon).", "r²SCAN single point (7 atoms, 512 k-points): 16 s on 4 vCPUs (AMD EPYC).", "Together these used 7.4 vCPU-minutes."]}}